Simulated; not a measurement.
{"formula": "Ag2ZnSiO4", "space_group": "I-4", "property": "surface energy and band edges", "of": {"face": "(1 0 0)", "termination": "O, with O at 0.35 Å and Ag2ZnSi at 1.11 Å beneath it as cut"}, "method": {"name": "r²SCAN on a slab, with HSE06 for the band edges that are marked so", "program": "dft", "known_error": "In our tests on ten faces, ionisation energies were on average 0.4 eV off in HSE06 and 0.8 in r²SCAN, and up to 1.1 and 1.7 too low (MgO), and seven faces' affinities 0.3 and 0.4 eV off on average, and up to 0.9 and 1.2; the surface energy is untested."}, "notes": ["The band edges are the crystal's own, and leave out the face's states in the gap.", "The cut breaks 14.5 Ag–O (2.36 to 2.41 Å) and 4.8 Zn–O (1.95 Å) bonds per nm², for the two new faces together.", "The slab is bare and stoichiometric. A learned potential (PET-OMat) chose its cut and starting positions, from which r²SCAN relaxed it, with its middle held. A reconstruction may have been missed.", "The remaining notes are on the crystal's structure and ground state.", "r²SCAN puts Cu's and Ag's filled d levels too high, so such a compound's gap is typically 0.8 to 1.5 eV too narrow, and can close."], "structure": {"cell": {"a": 4.996, "c": 8.272}, "sites": [["Ag", "2a", 0, 0, 0], ["Ag", "2c", 0, 0.5, 0.25], ["Zn", "2b", 0, 0, 0.5], ["Si", "2d", 0, 0.5, 0.75], ["O", "8g", 0.1519, 0.2773, 0.6376]], "relaxed_in": "r²SCAN", "starting_structure": "a calculated one from the Alexandria database", "slab": {"atoms": 64, "thickness_A": 20.0, "surface_cell": {"a": 5.0, "b": 8.27, "gamma": 90.0}}}, "values": {"surface_energy_J_per_m2": 0.91, "ionisation_energy_eV": 6.67, "electron_affinity_eV": 5.78, "ionisation_energy_hse06_eV": 7.52, "electron_affinity_hse06_eV": 5.42, "gap_at_face_eV": 0.69, "filled_surface_states_above_valence_top_eV": 0.2, "tensile_surface_stress_averaged_over_directions_N_per_m": 0.4, "outer_atoms_move_out_from_slab_middle_A": {"O": -0.38}}, "ground_state": {"method": "r²SCAN", "program": "dft", "energy_above_hull_meV_per_atom": 14, "magnetic_order": "none"}, "run_times": {"this_property": ["The learned potential PET-OMat, first guess at the structure, which DFT may not use (8 atoms): 12 s on 4 vCPUs (Intel Xeon).", "The learned potential PET-OMat, screening and relaxations of candidate slabs, 5 runs (at most 128 atoms): from 84 s (1 face) to 8.8 min (14 faces) on 16 vCPUs, summing to 16 min.", "r²SCAN single point, 17 runs: from 13 s (16 atoms, 144 k-points) to 4.5 min (80 atoms, 66 k-points, cell with vacuum) on 16 vCPUs (AMD EPYC), summing to 21 min.", "r²SCAN single point, 7 runs: from 21 s (8 atoms, 288 k-points) to 36 s (40 atoms, 8 k-points, cell with vacuum) on 4 vCPUs (AMD EPYC), summing to 3.3 min.", "r²SCAN relaxation in a fixed cell, 4 runs (cell with vacuum): from 54 s (40 atoms, 15 k-points, 7 steps) to 78 s (80 atoms, 12 k-points, 7 steps) on 16 vCPUs (AMD EPYC), summing to 4.3 min.", "r²SCAN single point with band energies, 2 runs (cell with vacuum): 94 s (64 atoms, 24 k-points, bands at 22 k-points) and 97 s (80 atoms, 16 k-points, bands at 16 k-points) on 16 vCPUs (AMD EPYC).", "r²SCAN single point with band energies (8 atoms, 6×6×6 k-mesh, bands at 1 k-point): 9 s on 4 vCPUs (AMD EPYC).", "HSE06 single point with band energies (8 atoms, 6×6×6 k-mesh, bands at 1 k-point): 14 s on 16 vCPUs (AMD EPYC).", "HSE06 single point, 2 runs (cell with vacuum): 96 s (40 atoms, 8 k-points) and 2.0 min (48 atoms, 6 k-points) on 16 vCPUs (AMD EPYC).", "Together these used 13 vCPU-hours.", "These runs were for 6 cuts of its faces together."]}}